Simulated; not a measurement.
{"formula": "Tl2MnInO6", "space_group": "P1", "property": "magnetic moments under pressure", "method": {"name": "r²SCAN, from cells of slightly less and more volume with the shape and atoms relaxed, at 0 K", "program": "dft", "known_error": "In our tests of r²SCAN on three strongly magnetic metals, the net moment's fall with pressure was within 12% of the measured one in two of them, but three times too small in YFe₂, and in 29 crystals whose d ln m/d ln V was 1 or more, another meta-GGA found no magnetic order in half, and typically differed by a factor of two in the rest."}, "notes": ["The values leave out spin–orbit coupling.", "The remaining notes are on the crystal's structure and ground state.", "Without a U, r²SCAN can turn an insulating oxide or halide with moments into a metal.", "r²SCAN can give a metal moments that are too large, or that the real one lacks, and can choose the wrong order."], "caution": "The crystal's structure or ground state is in some doubt; see the notes after the results.", "structure": {"cell": {"a": 5.444, "b": 5.528, "c": 5.618, "alpha": 61.73, "beta": 89.94, "gamma": 62.14}, "sites": [["Tl", "1a", 0, 0, 0], ["Tl", "1a", 0.4896, 0.0051, 0.5056], ["Mn", "1a", 0.2723, 0.4549, 0.8346], ["In", "1a", 0.7673, 0.4604, 0.3237], ["O", "1a", 0.0683, 0.3021, 0.1044], ["O", "1a", 0.1527, 0.31, 0.629], ["O", "1a", 0.392, 0.5464, 0.0928], ["O", "1a", 0.5181, 0.5528, 0.6165], ["O", "1a", 0.6463, 0.9481, 0.128], ["O", "1a", 0.8988, 0.9574, 0.6187]], "relaxed_in": "r²SCAN", "starting_structure": "a calculated one from the Alexandria database"}, "values": {"log_moment_slope_with_log_volume": 0.4, "hydrostatic_bulk_modulus_GPa": 130}, "ground_state": {"method": "r²SCAN", "program": "dft", "energy_above_hull_meV_per_atom": 92, "magnetic_order": "antiferromagnetic", "kind_of_order_is_decided_in_this_method": false}, "notes_on_the_results": {"notes": ["With 2% less and more volume (steps of 0.02 in ln V), and the shape and atoms relaxed, in the same magnetic order, the pressure changes by +2.71 and −2.47 GPa, which is a bulk modulus of 130 GPa. Each 1% of volume changes a by 0.12%, b by 0.21% and c by 0.37%, and the angles too.", "The integral of the spin density's size, which is 0.41 μB per atom, changes by −0.83% when squeezed and by +0.76% when stretched, so d ln m/d ln V is 0.40.", "The remaining notes are on the crystal's structure and ground state.", "The magnetic order is undecided, since the lowest states are too close to rank with confidence."]}, "run_times": {"this_property": ["r²SCAN relaxation in a fixed cell, 11 runs (20 atoms, 405 k-points, spin-polarised): from 70 s (3 steps) to 8.3 min (5 steps) on 16 vCPUs, summing to 43 min."]}}